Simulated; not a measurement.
{"formula": "YAl3(BO3)4", "space_group": "R32", "property": "the elastic constants, and the bulk, shear and Young's moduli", "method": {"name": "small strains, starting from the crystal as relaxed in LDA", "program": "our DFT code", "run_in": "LDA", "as_run": ["Our DFT code strained the relaxed crystal, in LDA."], "by_quantity": ["bulk modulus: LDA, Hill's mean"], "in_general": "The cell is strained slightly along each independent direction, its atoms are relaxed, and the elastic constants are read from the stresses, in the ground state's own method and magnetic order. The moduli are Hill's means for a dense polycrystal at 0 K. They say how a perfect crystal gives at first, and nothing of when it yields or breaks. Our DFT code, VASP or ABINIT gives the forces and stresses, and our own scripts fit the constants to them. Outside our DFT code they also relax the atoms, and they correct VASP's stress for its cutoff."}, "notes": ["Our DFT code strained the relaxed crystal, in LDA."], "structure": {"cell": {"a": 9.227, "c": 7.115}, "sites": [["Y", "3a", 0, 0, 0], ["Al", "9d", 0.4443, 0, 0], ["B", "3b", 0, 0, 0.5], ["B", "9e", 0.5567, 0, 0.5], ["O", "9e", 0.149, 0, 0.5], ["O", "9e", 0.4082, 0, 0.5], ["O", "18f", 0.0332, 0.8167, 0.1876]], "relaxed_in": "LDA", "starting_structure": "a calculated one from the Materials Project"}, "values": {"bulk_modulus_in_GPa": 210, "shear_modulus_in_GPa": 86, "Young's_modulus_in_GPa": 228}, "notes_on_the_results": {"notes": ["Elastic constants in GPa (atoms relaxed under strains of about 1%, x along a and y in the plane of a and b): C₁₁ = 419, C₁₂ = 222, C₁₃ = 107, C₃₃ = 273, C₄₄ = 73.5, C₁₄ = 30.9.", "A polycrystal, by Hill's mean: bulk modulus 210 GPa, shear modulus 86.4 GPa, Young's modulus 228 GPa, Poisson's ratio 0.32."]}, "run_times": {"this_calculation": ["Our DFT code, LDA relaxation in a fixed cell for the elastic constants, 4 runs (20 atoms, 100 k-points): from 16 s to 28 s (both of those: 7 steps) on 16 vCPUs, summing to 89 s.", "Our DFT code, LDA relaxation in a fixed cell for the elastic constants (20 atoms, 100 k-points, 3 steps): 13 s on 4 vCPUs (AMD EPYC).", "Together these used 25 vCPU-minutes."]}}